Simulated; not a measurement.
{"formula": "Ca3MgU2N6", "space_group": "C2/m", "property": "magnetic ground state among collinear orders", "method": {"name": "r²SCAN", "program": "dft", "known_error": "On compounds of Ce, Yb and the actinides in our tests, it told rightly whether a magnet has a net moment or is an antiferromagnet in 29 of 41, and gave moments to 30 of 43 that have no magnetic order. Its competing phases and elements may have used any of our builds. Put on one zero, their energies agreed within 0.13 meV per atom in nine of ten, but about one magnetic run in fifty ended in another state."}, "notes": ["The moments are spins alone, and a site's is that within a sphere whose radius is about 0.4 of its atom's shortest bond.", "A label such as N2 counts that element's sites, in the structure's order.", "The values with spin–orbit coupling rest on a further run, with no atom moved and the spins started along c. All the others leave it out. A small change in an actinide's spin doesn't show that the coupling matters little.", "A partly filled 5f shell has several states in r²SCAN, and a calculation can end in one that is up to 0.1 eV per atom above the lowest, with another gap and another ranking of the magnetic orders. In our tests against measurement, r²SCAN bound U₂N₃ too strongly, by 0.12 to 0.15 eV per atom, though it had UN's formation energy right.", "The moments on uranium are the spins alone, without the orbital moment, which opposes the spin and is usually as large or larger. The real moments on uranium, and their order, may be quite different, or they may vanish.", "r²SCAN puts the filled 5f levels of uranium too high and the empty ones too low, so the real gap may be much wider than r²SCAN's.", "With spin–orbit coupling a gap in r²SCAN is usually too narrow, so it needn't be nearer the real one than the gap without."], "caution": "Some of these results are doubtful; see the notes after them.", "values": {"magnetic_order": "antiferromagnetic", "kind_of_order_is_decided_in_this_method": true, "net_moment_μB_per_formula_unit": 0.0, "site_moments_μB": {"U": [0.85, -0.85], "N2": [0.03, -0.03], "N3": [0.05, -0.05]}, "with_spin_orbit": {"sizes_of_spin_moments_μB": {"U": 0.77}}, "without_it_on_the_same_k_points": {"sizes_of_spin_moments_μB": {"U": 0.85}}, "list_of_orders": [{"order": "the ground state's order (spins opposed in all of the U–U pairs at 3.51 Å, half at 3.58 Å, none at 5.55 Å, none at 5.88 Å and half at 5.93 Å)", "energy_meV_per_magnetic_atom": -7.6}, {"order": "spins opposed in all of the U–U pairs at 3.51 Å, half at 3.58 Å, all at 5.55 Å, none at 5.88 Å and half at 5.93 Å", "energy_meV_per_magnetic_atom": -7.4}, {"order": "spins opposed in all of the U–U pairs at 3.51 Å, half at 3.58 Å, none at 5.55 Å, all at 5.88 Å and half at 5.93 Å", "energy_meV_per_magnetic_atom": -6.6}, {"order": "spins opposed in all of the U–U pairs at 3.51 Å, half at 3.58 Å, all at 5.55 Å, all at 5.88 Å and half at 5.93 Å", "energy_meV_per_magnetic_atom": -6.3}, {"order": "parallel spins", "energy_meV_per_magnetic_atom": 0}]}, "structure": {"cell": {"a": 14.63, "b": 3.508, "c": 6.915, "beta": 104.96}, "sites": [["Ca", "2a", 0, 0, 0], ["Ca", "4i", 0.3392, 0, 0.6638], ["Mg", "2c", 0, 0, 0.5], ["U", "4i", 0.3392, 0, 0.182], ["N", "4i", 0.1619, 0, 0.6028], ["N", "4i", 0.1779, 0, 0.0631], ["N", "4i", 0.4876, 0, 0.2499]], "relaxed_in": "r²SCAN", "starting_structure": "a calculated one from the Alexandria database"}, "ground_state": {"method": "r²SCAN", "program": "dft", "energy_above_hull_meV_per_atom": 41}, "notes_on_the_results": {"notes": ["By their coarse meshes of k-points, the list's energies can be several meV off.", "Spins are opposed in all of the U–U pairs at 3.51 Å and in half at 3.58 Å. The spins form (110) layers 1.1 to 2.3 Å apart, two up and two down.", "This is the lowest state found from 13 collinear starts. The list's distances and energies, per U, are from rougher runs with fewer k-points, on the structure relaxed from parallel spins. With the full k-points, and relaxed only where that promised a gain, this state lies 7.6 meV per U below parallel spins. Relaxing this order promised next to no gain, so its structure is the one to which the parallel start relaxed. The list leaves out further states, from 0.0 up."]}}